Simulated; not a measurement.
{"formula": "Sc2PBr2", "space_group": "P-3m1", "property": "electric field gradients and quadrupole couplings", "method": {"name": "r²SCAN+rVV10", "program": "dft", "known_error": "In our tests on 74 crystals, 83 quadrupole couplings of various elements lay typically 10% from the measured ones, and within 25% four times in five, though small ones can be far off."}, "notes": ["The gradients are for atoms at rest. Vzz is the tensor's principal value of largest size. A coupling is the size of eQVzz/h, for the isotope's tabulated quadrupole moment Q (Stone, IAEA, INDC(NDS)-0833, 2021)."], "caution": "Some of these results are doubtful; see the notes after them.", "values": {"sites": {"Sc": {"Vzz_1e21_V_per_m2": 0.04, "asymmetry": 0.0, "isotope": "45Sc", "quadrupole_coupling_size_MHz": 0.215, "highest_NQR_line_MHz": 0.046}, "P": {"Vzz_1e21_V_per_m2": -0.07, "asymmetry": 0.0}, "Br": {"Vzz_1e21_V_per_m2": 1.29, "asymmetry": 0.0, "Vzz_axis": "along c", "isotope": "79Br", "quadrupole_coupling_size_MHz": 9.64, "highest_NQR_line_MHz": 4.82}}}, "structure": {"cell": {"a": 3.756, "c": 9.51}, "sites": [["Sc", "2d", "1/3", "2/3", 0.1495], ["P", "1a", 0, 0, 0], ["Br", "2d", "1/3", "2/3", 0.6695]], "relaxed_in": "r²SCAN+rVV10", "starting_structure": "a calculated one, made by putting other elements into a structure from the Materials Project or the Crystallography Open Database and relaxing it with the learned potential PET-OMat"}, "ground_state": {"method": "r²SCAN+rVV10", "program": "dft", "energy_above_hull_meV_per_atom": 0, "magnetic_order": "none"}, "notes_on_the_results": {"notes": ["By Löwdin's projections, Br's p orbital along the axis of Vzz holds 1.80 electrons, and the two across it 1.80 each on average. These counts move charge from anions to cations, so they compare only between sites with like neighbours, and to about 0.03 electron. In our tests an imbalance of under 0.2 electron followed the gradient poorly.", "At Sc and P, a coarser mesh of k-points may change the gradient by up to a quarter, or by 0.04 × 10²¹ V/m² where it is small."]}, "run_times": {"this_property": ["r²SCAN+rVV10 single point with electric field gradients, 2 runs (5 atoms): 5 s (3,888 k-points) and 8 s (2,023 k-points) on 16 vCPUs.", "r²SCAN+rVV10 single point (5 atoms, 882 k-points): 22 s on 4 vCPUs (Intel Xeon).", "Together these used 4.9 vCPU-minutes."]}}